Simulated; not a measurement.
{"formula": "ScZrCu3", "space_group": "C2/m", "property": "optical response and colour of a metal", "method": {"name": "r²SCAN", "program": "dft", "known_error": "In our tests on 21 metals, its reflectance near 633 nm missed the measured one by 4 percentage points in the median, but by 19 to 28 in copper, TiN and AuAl₂, and in an earlier test by 38 in VN."}, "notes": ["The spectrum is that of independent particles, without local fields or spin–orbit coupling. The free electrons' damping isn't calculated, but taken as 0.1 eV. The transitions between bands are smeared by 0.1 eV, and their lifetimes, which would smooth peaks and dips, are left out.", "A reflectance is a flat surface's at normal incidence, and the colour is that of its mirror reflection in daylight. They and ε are means over polarisations. The film is free-standing and has that mean ε, and the sunlight is AM1.5G. The sphere is far smaller than the wavelength, and a value for a range is a mean over photon energy.", "r²SCAN puts the filled d bands of Cu too high, so any transitions from them begin too low, in a true metal by some tenths of an eV.", "The lowest plasmon is taken as the first energy at which ε₁ rises through zero with an ε₂ under 2, or under 5 if that zero is sharp. The strongest peak of energy loss can lie far higher. Over 8 eV ε₁ often grazes zero, so the plasmon can be many eV wide, and another zero could have counted. Its energy hasn't been tested against measurement."], "structure": {"cell": {"a": 14.526, "b": 4.444, "c": 5.144, "beta": 103.63}, "sites": [["Sc", "4i", 0.1686, 0, 0.2891], ["Zr", "4i", 0.3873, 0, 0.2938], ["Cu", "4i", 0.021, 0, 0.7735], ["Cu", "4i", 0.2372, 0, 0.8465], ["Cu", "4i", 0.4341, 0, 0.8191]], "relaxed_in": "r²SCAN", "starting_structure": "a calculated one from the Alexandria database"}, "values": {"unscreened_plasma_energy_of_free_electrons_eV": 2.34, "least_unscreened_plasma_energy_over_polarisations_eV": 2.02, "polarisation_of_plasmon_and_onset": "in the direction in which the crystal conducts best", "lowest_plasmon_eV": 14.1, "interband_onset_eV": null, "reflectance_percent": {"450 nm": 48, "550 nm": 50, "633 nm": 56, "650 nm": 57}, "permittivity_at_633_nm": {"ε1": -4.1, "ε2": 17}, "interband_ε2": {"0.5 eV": 68, "0.75 eV": 51, "1 eV": 43, "1.25 eV": 35, "1.5 eV": 29, "2 eV": 17, "3 eV": 14, "5 eV": 7.4}, "plasmonic_quality_−ε1/ε2_at_633_nm": 0.24, "colour_CIELAB": {"L*": 76, "a*": 4, "b*": 3, "C*": 5}, "sunlight_absorbed_by_an_opaque_piece_percent": 42, "daylight_through_a_10_nm_film_percent": 30, "width_of_hyperbolic_range_eV": 0.0, "absorption_of_a_small_sphere_in_water_um2_per_um3": {"400 to 700 nm": 17, "700 to 1350 nm": 4.7}, "mean_interband_ε2_from_800_to_2500_nm": 44}, "ground_state": {"method": "r²SCAN", "program": "dft", "energy_above_hull_meV_per_atom": 94, "magnetic_order": "none"}, "notes_on_the_results": {"notes": ["The free electrons' plasma energy is 2.34 eV (2.5 at 52° from c, 2.4 at 38° from a and 2.0 along b). The plasmon is given for light polarised in the direction in which the crystal conducts best. That polarisation's ε₁ first rises through zero at 0.24 eV, but with an ε₂ of 125 that is too damped to count as a plasmon. The lowest zero that is sharp, or has little loss, is the plasmon at 14.10 eV.", "For light polarised in the direction in which the crystal conducts best, the ε₂ of the transitions between bands is already over 1 at 0.3 eV, the lowest energy that is looked at, so no onset is given. A clear window, in which it stays under 1 just above the plasmon, is looked for only where the plasmon lies under 5 eV.", "At 633 nm, by axis, ε is −8.3 + 22i along c, −2.9 + 16i perpendicular to the bc plane and −1.2 + 15i along b. Depending on the polarisation, the reflectance runs from 50 to 63%, a contrast of 13 points.", "The absorption of a small sphere of it in water has no strong, clear peak between 0.5 and 5 eV, but rises to 64 μm² per μm³ by 5 eV. The sphere's plasmon needs ε₁ near −3.5 and a small ε₂.", "From 2.08 eV to 3.62 eV, ε₁ is negative for one polarisation and positive for another, and that is the widest of several such stretches. But to count as hyperbolic it has to be larger in size than ε₂ in both, and no such range is 0.05 eV wide. Within that stretch it comes nearest at 2.38 eV, where ε is −5.0 + 14i along c and 3.9 + 11i along b."]}, "run_times": {"this_property": ["r²SCAN single point with independent-particle optics (10 atoms, 405 k-points, 150 bands, k·p interpolation between the k-points): 47 s on 16 vCPUs (AMD EPYC)."]}}